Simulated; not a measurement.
{"formula": "Ba2Pd2Bi3", "space_group": "Cmcm", "property": "optical response and colour of a metal", "method": {"name": "r²SCAN+rVV10", "program": "dft", "known_error": "In our tests on 21 metals, its reflectance near 633 nm missed the measured one by 4 percentage points in the median, but by 19 to 28 in copper, TiN and AuAl₂, and in an earlier test by 38 in VN."}, "notes": ["The spectrum is that of independent particles, without local fields or spin–orbit coupling. The free electrons' damping isn't calculated, but taken as 0.1 eV. The transitions between bands are smeared by 0.1 eV, and their lifetimes, which would smooth peaks and dips, are left out.", "A reflectance is a flat surface's at normal incidence, and the colour is that of its mirror reflection in daylight. They and ε are means over polarisations. The film is free-standing and has that mean ε, and the sunlight is AM1.5G. The sphere is far smaller than the wavelength, and a value for a range is a mean over photon energy. The dip is the lowest clear local minimum from 390 to 750 nm, and its place is only rough.", "The lowest plasmon is taken as the first energy at which ε₁ rises through zero with an ε₂ under 2, or under 5 if that zero is sharp. The strongest peak of energy loss can lie far higher. Over 8 eV ε₁ often grazes zero, so the plasmon can be many eV wide, and another zero could have counted. Its energy hasn't been tested against measurement."], "values": {"unscreened_plasma_energy_of_free_electrons_eV": 2.26, "least_unscreened_plasma_energy_over_polarisations_eV": 1.6, "polarisation_of_plasmon_and_onset": "along a", "lowest_plasmon_eV": 11.41, "interband_onset_eV": null, "reflectance_percent": {"450 nm": 40, "550 nm": 46, "633 nm": 47, "650 nm": 48}, "permittivity_at_633_nm": {"ε1": 0.2, "ε2": 14}, "dip_in_reflectance": {"wavelength_nm": 440, "reflectance_percent": 40}, "interband_ε2": {"0.5 eV": 30, "0.75 eV": 33, "1 eV": 27, "1.25 eV": 23, "1.5 eV": 23, "2 eV": 14, "3 eV": 11, "5 eV": 5.9}, "colour_CIELAB": {"L*": 73, "a*": 0, "b*": 6, "C*": 6}, "sunlight_absorbed_by_an_opaque_piece_percent": 50, "daylight_through_a_10_nm_film_percent": 35, "width_of_hyperbolic_range_eV": 0.0, "absorption_of_a_small_sphere_in_water_um2_per_um3": {"400 to 700 nm": 18, "700 to 1350 nm": 7.0}, "mean_interband_ε2_from_800_to_2500_nm": 27}, "structure": {"cell": {"a": 5.114, "b": 21.404, "c": 7.532}, "sites": [["Ba", "4c", 0, 0.0404, 0.25], ["Ba", "4c", 0, 0.8364, 0.25], ["Pd", "8f", 0, 0.2944, 0.5544], ["Bi", "4c", 0, 0.2168, 0.25], ["Bi", "8f", 0, 0.4241, 0.0444]], "relaxed_in": "r²SCAN+rVV10", "starting_structure": "a calculated one from the Alexandria database"}, "ground_state": {"method": "r²SCAN+rVV10", "program": "dft", "energy_above_hull_meV_per_atom": 98, "magnetic_order": "none"}, "notes_on_the_results": {"notes": ["The free electrons' plasma energy is 2.26 eV (2.7 along a, 1.6 along b and 2.3 along c). The plasmon is given for light polarised along a, where the crystal conducts best. That polarisation's ε₁ first rises through zero at 1.47 eV, but with an ε₂ of 6.7 that is too damped to count as a plasmon. The lowest zero that is sharp, or has little loss, is the plasmon at 11.41 eV.", "For light polarised along a, the ε₂ of the transitions between bands is already over 1 at 0.3 eV, the lowest energy that is looked at, so no onset is given. A clear window, in which it stays under 1 just above the plasmon, is looked for only where the plasmon lies under 5 eV.", "At 633 nm, by axis, ε is 6.9 + 8.4i along a, −7.8 + 18i along b and 1.6 + 15i along c. Depending on the polarisation, it reflects 33% along a, 62% along b and 47% along c, a contrast of 29 points.", "The absorption of a small sphere of it in water has no strong, clear peak between 0.5 and 5 eV, but rises to 75 μm² per μm³ by 5 eV. The sphere's plasmon needs ε₁ near −3.5 and a small ε₂.", "From 2.95 eV to 6.01 eV, ε₁ is negative for one polarisation and positive for another, and that is the widest of several such stretches. But to count as hyperbolic it has to be larger in size than ε₂ in both, and no such range is 0.05 eV wide. Within that stretch it comes nearest at 3.75 eV, where ε is 1.9 + 10i along a, −1.5 + 8.2i along b and −0.96 + 13i along c."]}, "run_times": {"this_property": ["r²SCAN+rVV10 single point with independent-particle optics (14 atoms, 162 k-points, 254 bands, k·p interpolation between the k-points): 3.3 min on 16 vCPUs (Intel Xeon)."]}}